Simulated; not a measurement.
{"material": "amorphous SiO₂/largely crystalline HfO₂ with an oxide layer of 50% Bi and 50% Ca", "family": "dipole layers between amorphous silica and largely crystalline hafnia", "design": {"dopant": "Ca", "codopant": "Bi", "share": 50}, "added_cations_1e14_per_cm2": {"Bi": 3.63, "Ca": 3.63}, "method": "Learned potentials made this structure. NEP89 quenched the two films, and PET-MAD relaxed them, and then, with every mass set to 25 u, melted the middle of the stack at 5000 K, held it at 3200 K for 4.5 ps, cooled it to 1400 K in 9 ps and then to 100 K, and relaxed it. r²SCAN at 500 eV (PAW, Γ point, dipole correction) then relaxed it for up to 12 steps, towards 0.12 eV/Å. Atoms tagged 0 stayed where the potentials put them, and those tagged 2 moved as one body. The undoped stacks' and crystalline oxides' values were calculated beforehand in the DFT code, with the same PAW files. A threshold shift is the vacuum step of a blank, which is the same stack with a layer of HfO₂, less this stack's.", "check_against_measurements": "This method missed its check: for six elements, differences between mean shifts were 0.32 V off, where 0.25 was allowed and predicting no change gives 0.44. That supports a large change's direction, and not its size. The other quantities are unchecked. No measured shift was compared for Bi. No measured shift was compared for Ca.", "limits": "There is no silicon channel, gate metal or fixed charge, and the layer was put at the interface by hand. The potentials have no explicit long-range electrostatics. PET-MAD's energies favour large dipoles more than r²SCAN's do, so it probably exaggerates differences between layers. The slab's free faces can set its gap. The melt's height is fixed by an assumed volume for each oxide, which the added thickness mostly repeats.", "note": "This is one small glass. Its step scatters from glass to glass by 0.6 to 1.2 V, depending on the layer, so only the mean of many is a prediction. A state's shares are as the DFT code divides it among the atoms, and another division would give other shares.", "zero_of_the_shifts": "The blank only adds HfO₂ to HfO₂, which should shift nothing, yet its vacuum step lies 0.26 ± 0.05 V from that of the stack with no layer, for an unknown cause. So the zero of these shifts is unsure by about that much, and those from the blank were mostly more negative than the measured ones.", "threshold_shift_of_all_cells_V": {"mean": -0.897, "standard_error": 0.081, "cells": 127, "mean_from_the_stack_with_no_layer": -0.626}, "r2SCAN": {"vacuum_step_hafnia_less_silica_eV": 0.57, "slab_gap_eV": 3.406, "highest_filled_state_shares": {"Si": 0.0, "O": 0.95, "Hf": 0.04, "Bi": 0.0, "Ca": 0.0}, "lowest_empty_state_shares": {"Si": 0.06, "O": 0.51, "Hf": 0.01, "Bi": 0.35, "Ca": 0.07}, "threshold_shift_V": -2.712, "largest_force_left_eV_per_angstrom": 0.101, "dopants": {"Bi": {"effective_coordination_number": 3.13, "oxygen_bond_angstrom": 2.175, "share_of_its_oxygens_on_Si": 0.85, "share_of_its_oxygens_on_Hf": 0.31}, "Ca": {"effective_coordination_number": 4.25, "oxygen_bond_angstrom": 2.327, "share_of_its_oxygens_on_Si": 0.85, "share_of_its_oxygens_on_Hf": 0.2}}, "Si_O_Si_bridges": 38, "oxygens_on_one_Si": 20, "O_O_bonds": 0}, "structure_from_the_learned_potentials": {"cell_angstrom": [10.5, 10.5, 29.0], "elements": "Si Si O O O Si O Si Si O O Si O O Si O O O O O O Si O O Si Si Si Si O O O Si O O O O Si O Si O O O O O Si O O O Si O O Si O Si O O Si O O O Si O Si O O O O O Si O Si O Hf O Hf O O O O O O O O O Hf Hf Hf Hf O O O O O O O Hf Hf Hf O O O O O Hf Hf O O O O Hf O Hf O O O Hf O Hf Hf O Hf O O Hf O O O O Hf Hf Hf O Hf O O O O O Hf O Hf O O O O O Bi O Ca Ca O Ca O O Bi O Bi O O O Bi Ca", "tags": "110100111011100001001011010000100110001000000011011111000101111100111011111111111121212121222112112221222221222212122122121212212121112121111222111111111111111111", "positions_angstrom": [[8.578, 4.108, 10.452], [5.708, 7.503, 9.427], [6.332, 1.3, 5.106], [4.124, 5.067, 18.237], [5.314, 8.679, 8.314], [4.929, 1.329, 5.96], [1.969, 0.788, 11.022], [1.018, 4.007, 10.022], [9.612, 8.238, 12.825], [9.841, 3.925, 6.833], [7.891, 5.201, 11.472], [2.268, 8.624, 13.356], [0.779, 7.682, 18.052], [1.359, 10.039, 5.353], [8.41, 9.022, 7.3], [3.289, 8.158, 5.533], [5.456, 6.79, 6.329], [4.072, 4.279, 14.374], [3.045, 9.826, 7.546], [9.927, 9.384, 6.871], [4.454, 6.552, 9.926], [8.284, 3.799, 7.295], [1.969, 8.753, 10.013], [2.394, 9.53, 14.7], [10.483, 0.13, 5.998], [8.576, 5.336, 13.006], [7.74, 1.018, 5.88], [6.879, 6.454, 7.024], [4.402, 2.863, 6.04], [0.426, 1.409, 6.868], [1.627, 3.278, 11.306], [3.821, 6.833, 6.312], [3.861, 0.31, 5.27], [2.704, 3.448, 16.329], [7.512, 0.631, 14.879], [8.003, 7.577, 6.695], [0.567, 2.962, 7.259], [3.082, 6.84, 7.79], [0.669, 6.48, 16.869], [7.867, 2.301, 6.867], [8.279, 9.181, 8.892], [9.19, 0.723, 5.127], [6.716, 6.516, 8.643], [3.444, 5.372, 5.686], [4.472, 10.071, 8.319], [1.948, 3.514, 6.685], [10.1, 0.686, 14.465], [4.156, 10.404, 9.881], [2.856, 9.693, 5.915], [10.133, 4.782, 10.397], [8.671, 8.964, 13.895], [3.408, 5.786, 8.953], [6.532, 8.147, 10.637], [8.891, 10.239, 15.008], [8.104, 3.951, 8.887], [0.556, 2.949, 8.878], [3.469, 4.04, 6.635], [9.629, 6.616, 12.876], [7.447, 10.14, 6.662], [3.225, 9.374, 12.237], [4.203, 3.247, 15.648], [9.133, 8.509, 11.258], [2.596, 2.031, 11.917], [8.401, 2.652, 11.056], [3.98, 4.497, 8.14], [5.157, 0.792, 7.494], [2.004, 5.315, 9.681], [0.676, 8.68, 12.781], [2.786, 9.893, 10.741], [7.414, 4.981, 6.599], [7.815, 9.177, 10.478], [7.421, 0.054, 11.102], [7.607, 6.486, 19.699], [0.691, 10.262, 18.194], [7.576, 1.252, 19.768], [0.609, 5.195, 17.944], [9.374, 0.152, 19.939], [9.381, 5.354, 19.861], [9.165, 9.437, 16.352], [9.883, 6.629, 15.992], [5.901, 7.895, 20.166], [9.351, 2.647, 20.189], [2.363, 9.595, 23.885], [4.061, 7.863, 18.326], [2.36, 2.911, 22.36], [2.434, 3.828, 18.451], [5.86, 8.16, 22.365], [9.284, 9.276, 18.435], [4.111, 6.756, 21.879], [5.887, 5.369, 20.002], [9.362, 9.591, 23.89], [7.61, 9.278, 22.073], [2.36, 1.535, 23.832], [9.443, 7.923, 20.118], [2.361, 2.651, 20.199], [4.113, 0.245, 23.457], [2.415, 9.171, 18.662], [9.281, 3.827, 18.384], [2.361, 6.785, 23.835], [0.611, 9.278, 22.07], [0.614, 6.757, 21.878], [7.637, 7.837, 18.192], [0.611, 4.028, 22.067], [5.861, 2.912, 22.36], [7.612, 0.244, 23.458], [2.359, 4.343, 23.886], [7.609, 6.758, 21.879], [2.29, 5.356, 19.913], [4.11, 1.507, 21.876], [7.611, 5.495, 23.458], [0.613, 1.506, 21.874], [9.361, 2.91, 22.359], [7.546, 5.143, 18.082], [5.862, 4.339, 23.889], [5.802, 0.11, 19.976], [4.111, 5.495, 23.461], [7.612, 1.506, 21.875], [5.804, 9.165, 18.465], [0.612, 5.494, 23.458], [9.362, 6.782, 23.833], [0.609, 1.27, 19.742], [4.111, 4.029, 22.072], [2.278, 7.9, 20.241], [9.361, 8.161, 22.364], [2.36, 0.109, 20.082], [4.114, 9.281, 22.068], [9.361, 1.53, 23.828], [1.843, 1.914, 13.378], [2.362, 8.161, 22.363], [4.106, 1.23, 19.774], [0.612, 0.245, 23.456], [5.922, 9.036, 16.327], [4.12, 6.45, 19.734], [4.02, 10.343, 18.159], [5.86, 9.589, 23.894], [9.354, 3.962, 13.352], [9.362, 4.341, 23.887], [5.858, 2.651, 20.232], [5.848, 3.898, 18.526], [7.564, 2.612, 18.296], [0.586, 6.467, 19.81], [5.862, 1.529, 23.827], [7.612, 4.029, 22.07], [5.858, 6.78, 23.835], [4.124, 2.582, 18.331], [0.62, 2.661, 18.278], [7.678, 3.415, 15.11], [7.544, 5.584, 14.229], [7.808, 7.212, 16.003], [10.021, 1.997, 12.552], [2.086, 6.379, 16.102], [6.158, 1.763, 10.929], [4.15, 2.208, 11.778], [7.556, 10.341, 18.278], [5.494, 10.304, 14.802], [4.218, 1.601, 15.276], [2.163, 5.203, 14.382], [2.662, 7.073, 13.379], [5.638, 3.61, 16.372], [9.22, 3.618, 16.361], [1.76, 0.995, 15.307], [0.614, 7.253, 10.55]]}, "structure_after_r2SCAN": {"cell_angstrom": [10.5, 10.5, 29.0], "elements": "Si Si O O O Si O Si Si O O Si O O Si O O O O O O Si O O Si Si Si Si O O O Si O O O O Si O Si O O O O O Si O O O Si O O Si O Si O O Si O O O Si O Si O O O O O Si O Si O Hf O Hf O O O O O O O O O Hf Hf Hf Hf O O O O O O O Hf Hf Hf O O O O O Hf Hf O O O O Hf O Hf O O O Hf O Hf Hf O Hf O O Hf O O O O Hf Hf Hf O Hf O O O O O Hf O Hf O O O O O Bi O Ca Ca O Ca O O Bi O Bi O O O Bi Ca", "tags": "110100111011100001001011010000100110001000000011011111000101111100111011111111111121212121222112112221222221222212122122121212212121112121111222111111111111111111", "positions_angstrom": [[8.563, 4.179, 10.452], [5.714, 7.508, 9.434], [6.332, 1.3, 5.106], [3.916, 5.274, 18.015], [5.314, 8.679, 8.314], [4.929, 1.329, 5.96], [1.936, 0.827, 10.926], [1.004, 4.018, 10.013], [9.513, 8.421, 12.782], [9.841, 3.925, 6.833], [7.885, 5.331, 11.394], [2.126, 8.739, 13.332], [0.61, 7.867, 17.818], [1.359, 10.039, 5.353], [8.41, 9.022, 7.3], [3.289, 8.158, 5.533], [5.456, 6.79, 6.329], [3.886, 4.394, 14.152], [3.045, 9.826, 7.546], [9.927, 9.384, 6.871], [4.461, 6.55, 9.924], [8.284, 3.799, 7.295], [1.978, 8.72, 10.061], [2.322, 9.551, 14.722], [10.483, 0.13, 5.998], [8.556, 5.496, 12.933], [7.74, 1.018, 5.88], [6.879, 6.454, 7.024], [4.402, 2.863, 6.04], [0.426, 1.409, 6.868], [1.59, 3.303, 11.312], [3.821, 6.833, 6.312], [3.861, 0.31, 5.27], [2.504, 3.616, 16.09], [7.349, 0.805, 14.716], [8.003, 7.577, 6.695], [0.567, 2.962, 7.259], [3.082, 6.84, 7.79], [0.5, 6.672, 16.643], [7.867, 2.301, 6.867], [8.279, 9.181, 8.892], [9.19, 0.723, 5.127], [6.716, 6.516, 8.643], [3.444, 5.372, 5.686], [4.472, 10.071, 8.319], [1.948, 3.514, 6.685], [9.971, 0.812, 14.457], [4.133, 10.398, 9.872], [2.856, 9.693, 5.915], [10.135, 4.805, 10.383], [8.486, 9.136, 13.771], [3.41, 5.792, 8.957], [6.526, 8.163, 10.64], [8.704, 10.387, 14.897], [8.104, 3.951, 8.887], [0.556, 2.949, 8.878], [3.469, 4.04, 6.635], [9.595, 6.79, 12.812], [7.447, 10.14, 6.662], [3.15, 9.498, 12.275], [4.03, 3.388, 15.447], [9.104, 8.646, 11.218], [2.532, 2.025, 11.897], [8.339, 2.747, 11.103], [3.98, 4.497, 8.14], [5.157, 0.792, 7.494], [2.022, 5.304, 9.692], [0.542, 8.962, 12.813], [2.753, 9.919, 10.729], [7.414, 4.981, 6.599], [7.779, 9.23, 10.447], [7.312, 0.123, 10.978], [7.394, 6.677, 19.5], [0.488, 10.468, 17.961], [7.361, 1.46, 19.556], [0.404, 5.39, 17.712], [9.172, 0.359, 19.74], [9.175, 5.549, 19.634], [8.934, 9.543, 16.214], [9.74, 6.823, 15.727], [5.682, 8.081, 19.948], [9.148, 2.846, 19.956], [2.15, 9.786, 23.665], [3.85, 8.066, 18.122], [2.148, 3.102, 22.14], [2.226, 4.031, 18.251], [5.648, 8.35, 22.145], [9.063, 9.477, 18.269], [3.899, 6.947, 21.659], [5.683, 5.558, 19.787], [9.15, 9.782, 23.67], [7.398, 9.469, 21.852], [2.148, 1.725, 23.612], [9.248, 8.111, 19.899], [2.154, 2.843, 19.967], [3.901, 0.436, 23.237], [2.206, 9.369, 18.458], [9.079, 4.022, 18.181], [2.149, 6.976, 23.615], [0.399, 9.469, 21.849], [0.402, 6.948, 21.658], [7.419, 8.048, 18.015], [0.398, 4.219, 21.847], [5.649, 3.102, 22.14], [7.4, 0.435, 23.238], [2.146, 4.534, 23.666], [7.397, 6.949, 21.659], [2.077, 5.54, 19.694], [3.898, 1.698, 21.656], [7.399, 5.685, 23.238], [0.401, 1.697, 21.654], [9.149, 3.101, 22.139], [7.337, 5.369, 17.839], [5.65, 4.53, 23.669], [5.581, 0.303, 19.757], [3.898, 5.686, 23.24], [7.4, 1.697, 21.655], [5.594, 9.365, 18.265], [0.4, 5.685, 23.237], [9.149, 6.972, 23.612], [0.404, 1.468, 19.526], [3.899, 4.22, 21.852], [2.065, 8.083, 20.019], [9.149, 8.351, 22.144], [2.15, 0.299, 19.869], [3.902, 9.472, 21.848], [9.149, 1.721, 23.608], [1.747, 1.885, 13.33], [2.15, 8.352, 22.142], [3.892, 1.431, 19.553], [0.4, 0.436, 23.236], [5.734, 9.216, 16.13], [3.91, 6.651, 19.523], [3.796, 10.551, 17.925], [5.648, 9.78, 23.674], [9.372, 4.154, 13.268], [9.15, 4.532, 23.667], [5.638, 2.84, 20.002], [5.64, 4.103, 18.319], [7.354, 2.825, 18.081], [0.384, 6.663, 19.599], [5.65, 1.72, 23.607], [7.4, 4.22, 21.85], [5.646, 6.971, 23.615], [3.915, 2.785, 18.09], [0.422, 2.853, 18.046], [7.447, 3.574, 14.945], [7.443, 5.716, 14.086], [7.62, 7.306, 15.891], [9.966, 2.129, 12.588], [1.927, 6.523, 15.879], [6.131, 1.869, 10.993], [4.089, 2.203, 11.788], [7.348, 10.554, 18.078], [5.322, 10.463, 14.602], [4.077, 1.74, 15.15], [1.934, 5.225, 14.258], [2.284, 7.144, 13.084], [5.462, 3.806, 16.153], [9.002, 3.8, 16.155], [1.636, 1.044, 15.311], [0.86, 7.158, 10.976]]}, "run_times": ["melt and quench of 2 cells with the learned potential PET-MAD, 64 runs (162 atoms): 3,067 to 6,773 s each on 4 vCPUs (AMD EPYC, Intel Xeon).", "r²SCAN relaxation, 128 runs (162 atoms): 112 to 903 s each on 16 vCPUs (AMD EPYC, Intel Xeon).", "HSE06 single point, 4 runs (162 atoms): 463 to 796 s each on 16 vCPUs (AMD EPYC)."]}